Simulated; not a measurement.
{"formula": "Li2Cu2O(SO4)2", "space_group": "P4_2", "property": "effective masses", "method": {"name": "r²SCAN without spin–orbit coupling or phonons, as the bare bands' conductivity masses, averaged over each edge's carriers at 300 K", "program": "The DFT code and BoltzTraP2 26.3.1", "known_error": "We have no test on magnets or on bands as narrow as its electrons' and holes', whose masses depend strongly on the functional, and whose real carriers often hop as small polarons."}, "notes": ["A carrier's mass is the harmonic mean over directions.", "The distance to the next band is the least at one k-point, among the states within 0.1 eV of the edge.", "The moments are held in their order, which a real crystal may have lost at 300 K. Another order, even of nearly the same energy, can halve or double a heavy mass.", "Values are capped at 50 mₑ. A heavier mass is only rough, and the interpolation's noise can make it far too light.", "The remaining notes are on the crystal's structure and ground state.", "r²SCAN can choose the wrong magnetic order, or give one to a crystal that really has none."], "caution": "Some of these results are doubtful; see the notes after them.", "values": {"electron_mass_mₑ": 8.9, "electron_masses_by_direction_mₑ": {"in the ab plane": "over 50", "along c": 3.1}, "electron_density_of_states_mass_mₑ": 10, "effective_density_of_conduction_states_at_300_K_per_cm3": 7.9e+20, "distance_to_the_next_conduction_band_of_its_spin_eV": 0.04, "hole_mass_mₑ": 11, "hole_masses_by_direction_mₑ": {"in the ab plane": "over 50", "along c": 3.9}, "hole_density_of_states_mass_mₑ": 10, "effective_density_of_valence_states_at_300_K_per_cm3": 8.1e+20, "distance_to_the_next_valence_band_of_its_spin_eV": 0.0}, "structure": {"cell": {"a": 8.313, "c": 5.072}, "sites": [["Li", "2a", 0, 0, 0], ["Li", "2c", 0, 0.5, 0.2257], ["Cu", "4d", 0.338, 0.4348, 0.2338], ["S", "4d", 0.18, 0.2741, 0.7377], ["O", "2b", 0.5, 0.5, 0.4856], ["O", "4d", 0.0398, 0.1658, 0.7507], ["O", "4d", 0.1698, 0.3657, 0.4855], ["O", "4d", 0.17, 0.3905, 0.9613], ["O", "4d", 0.1846, 0.669, 0.2521]], "relaxed_in": "r²SCAN", "starting_structure": "a calculated one from the Materials Cloud three-dimensional crystals database, as copied in the data set Massive Atomic Diversity"}, "ground_state": {"method": "r²SCAN", "program": "dft", "energy_above_hull_meV_per_atom": 3, "magnetic_order": "antiferromagnetic"}, "notes_on_the_results": {"notes": ["Electrons: 100 mₑ in the ab plane and 3.15 along c, with a harmonic mean of 8.89. Their density-of-states mass, with all bands and valleys, is 9.98 mₑ. At the edge's own wavevector, the next band of its spin lies 0.31 eV higher. Among the states within 0.1 eV of the edge, that vertical distance falls to about 0.04 eV.", "Holes: 97 mₑ in the ab plane and 3.85 along c, with a harmonic mean of 10.7. Their density-of-states mass, with all bands and valleys, is 10.1 mₑ. At the edge's own wavevector, the next band of its spin lies 0.41 eV lower. Among the states within 0.1 eV of the edge, that vertical distance falls to zero.", "The gap of these bands, 1.22 eV, is well under HSE06's, 3.59, but HSE06 can overstate the gaps of such compounds, so either may be the nearer.", "The magnetic cell is twice as large as the crystal's primitive cell. That folds the bands, so the next band can be the same one, brought from another wavevector.", "A check of the slopes at some points suggests that the interpolation makes the holes about 7% too light.", "The remaining notes are on the crystal's structure and ground state.", "The crystal's relaxation began in space group P4_2/m with 30 atoms in the primitive cell, and didn't keep that symmetry.", "A non-collinear magnetic order, of which none was calculated, is likely to be lower.", "Without a U, the gap in r²SCAN of a compound with moments on an open d shell can be several times too narrow."]}, "run_times": {"this_property": ["r²SCAN single point with band energies, 8 runs (60 atoms, 64 k-points, spin-polarised): from 60 s (bands at 17 k-points) to 6.7 min (bands at 160 k-points) on 16 vCPUs (AMD EPYC), summing to 37 min.", "BoltzTraP2, band interpolation and Boltzmann transport (60 atoms, 14 bands, 264 irreducible k-points): 7 s on 4 vCPUs (AMD EPYC).", "Together these used 9.9 vCPU-hours."]}}